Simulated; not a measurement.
{"property": "core-level binding energies and their shifts (XPS)", "surface": "β-Si₃N₄(0001) with 6.0 NH₂ and 6.0 NH per nm²", "species": "What this step leaves on the surface.", "step": "Co-reactant's ligand exchange, on β-Si₃N₄(0001) with 6.0 NH₂ and 6.0 NH per nm²: first Ti(NMe₂)₄ binds at N–H and loses NMe₂ as HNMe₂; and in this step NH₃ replaces the grafted group's NMe₂ with NH₂, releasing HNMe₂", "equation": "N–Ti(NMe₂)₃* + NH₃ → N–Ti(NH₂)(NMe₂)₂* + HNMe₂", "notation": "A star marks what is bound to the surface. The atoms before a grafted atom count the surface's hydrogens that its ligands have taken, and it may be bonded to more. NMe₂ is dimethylamido.", "molecules": ["Ti(NMe₂)₄, tetrakis(dimethylamido)titanium (TDMAT)", "NH₃, ammonia", "HNMe₂, dimethylamine"], "structure_from": "r²SCAN+rVV10 in our DFT code relaxed it, after a search with a learned potential. In that functional the step's energy is +0.01 eV, where a negative one is downhill. That doesn't show that the step occurs, and the product may have lower forms.", "series": ["Core levels after a step on several surfaces: first Ti(NMe₂)₄ binds at X–H and loses NMe₂ as HNMe₂; and in this step NH₃ replaces the grafted group's NMe₂ with NH₂, releasing HNMe₂, changing the surface", "Core levels after a step on β-Si₃N₄(0001) with 6.0 NH₂ and 6.0 NH per nm²: first M(NMe₂)₄ binds at N–H and loses NMe₂ as HNMe₂; and in this step NH₃ replaces the grafted group's NMe₂ with NH₂, releasing HNMe₂, changing the central atom M", "Core levels after a step on β-Si₃N₄(0001) with 6.0 NH₂ and 6.0 NH per nm²: first TiL₄ binds at N–H and loses L as HL; and in this step NH₃ replaces the grafted group's L with NH₂, releasing HL, changing the ligand L", "Core levels after a step on β-Si₃N₄(0001) with 6.0 NH₂ and 6.0 NH per nm²: first Ti(NMe₂)₄ binds at N–H and loses NMe₂ as HNMe₂; and in this step HY replaces the grafted group's NMe₂ with Y, releasing HNMe₂, changing the molecule HY", "Core levels after a step on β-Si₃N₄(0001) with 6.0 NH₂ and 6.0 NH per nm²: NH₃ replaces one NMe₂ of grafted Ti(NMe₂)₄ after another, changing the number of ligands already replaced"], "slab": "The slab was cut from the bulk crystal, with five atomic planes. Its lowest layers are held at the bulk's places, and their cut bonds are capped with H. Its top was annealed with the learned potential PET-MAD-S 1.6, and r²SCAN+rVV10 then chose among several forms. Here its cell has 45 Si, 72 N, 58 H, Ti and 4 C in all, on 1.50 nm², which makes 0.67 of the added species per nm². The crystal's own narrow channels run straight through the slab, to its held back.", "definition": "A binding energy is the energy that takes one electron out of that atom's core shell, with the other electrons relaxed and the nuclei held, as in the main line of an X-ray photoelectron spectrum (XPS). It counts from the clean face's vacuum level, with the substrate's own lines held where they are on the clean face, as spectra are aligned in practice. A measured spectrum counts from the sample's Fermi level, and so lies several eV lower, so it's the distances between the lines here, the substrate's included, that compare with one. A shift is this line less the other, so that a positive one is a higher binding energy. Its initial-state part is the change in the depth of the shell's Kohn–Sham level without a hole, and its final-state part is the rest, which is negative where the hole is better screened. Satellites, multiplets and vibrations are left out.", "method": "Plane-wave PAW DFT in VASP 6.6.1, in r²SCAN, HSE06 and PBEsol, all on that one structure, with a cutoff of 450 eV, real-space projectors, Gaussian smearing of 0.05 eV, the Γ point, and the Coulomb kernel cut off across the vacuum. The PAW files are Si_GW, N_GW, H, Ti_sv and C. Each energy is the difference of two self-consistent total energies, with and without the hole (ΔSCF). The hole is spherical and has no spin, and the rest of the core is frozen. The runs have no spin. The electron leaves the slab. Our own classical correction turns the thin slab, with a hole in every cell, into a thick solid with one hole. It treats the hole as a charge in a layered dielectric (after Komsa and Pasquarello, Phys. Rev. Lett. 110, 095505, 2013), whose permittivity is the slab's own answer to a field in r²SCAN. With a hole the bands' fillings are held, with few or no empty bands, so VASP's warnings of too few bands and of their order are expected. The energy is minimised until a step gains under 3 meV, or for at most 16 steps (twice, if those still gain over 30), in PBEsol from the ground state's orbitals, and then in each other functional from the last one's. That aims at the state which grows out of the ground state, though where the hole pulls an empty level down, electrons can drift into it. Charges are Bader's, from critic2, and count the hole's own. They're only a rough guide to a shift, since a hole makes its atom's basin swell, and the border between two atoms of one element moves easily. So a species' gain of Bader electrons overstates what the hole draws from the slab, most of all where its atom is bonded to the surface. A bond here is a distance within about 0.4 Å of the sum of two covalent radii.", "scale": "The calculation gives only differences, so each functional is made to match one measured line of each element, which no shift depends on: Ti 2p3/2 at 453.8 eV from the Fermi level in titanium (as given by the X-Ray Data Booklet), with HSE06 made to match r²SCAN on TiCl4 gas instead; N 1s at 405.52 eV in NH3 gas (as given by Jana and Herbert, 2023); C 1s at 290.84 eV in CH4 gas (as given by Wang and Chong, 2025); Si 2p3/2 at 107.1 eV in SiH4 gas (our estimate from the 107.3 eV that Ozaki et al., 2016 give for Si 2p, which we take for the doublet's centre). ", "known_errors": "Our lab check was on OH, water and small molecules on oxides, half of them on TiO₂. r²SCAN missed 14 measured shifts between two lines of one element in one sample by 0.30 eV on average, or 11% of their mean size (HSE06 by 0.31 eV and PBEsol by 0.29 eV), and by 1.1 at most, and had the right sign in 14 of the 14 of 0.2 eV or more. It missed 4 distances between lines of unlike elements by 0.34 eV on average, or 0.16% (HSE06 by 0.26 eV and PBEsol by 0.53 eV), and by 0.5 at most. That met our own marks. It had no case like this one, with such a species on this sort of substrate, so these values' errors may be larger. A transition metal's own line in a compound is less sure: r²SCAN missed 6 measured shifts of Ti, Cr, Fe and Co between gases by 0.45 eV on average, or 18% (HSE06 by 0.30 eV). The scale of Ti is set in a metallic crystal, and carries over to other materials less well. On such scales r²SCAN's binding energies of gases were off from measurements by -0.1 to +0.1 eV for Sn, -1.2 to -0.3 eV for Ti, -1.1 to -0.3 eV for Cr, +0.3 to +0.4 eV for Fe and +0.2 to +0.9 eV for Co (at most 0.3%), and no other element was tested. A distance between such a line and another element's has that error too, and shifts between like compounds should be surer. On the molecules by which we chose the PAW files, r²SCAN's shifts differed on average from those of all-electron PySCF, whose whole core relaxes, by 0.09 eV for Ti (3%; 3 molecules; 0.10 eV in the final-state part alone), 0.04 eV for N (1%; 8 molecules; 0.02 eV in the final-state part alone), 0.05 eV for C (1%; 10 molecules; 0.03 eV in the final-state part alone) and 0.18 eV for Si (7%; 6 molecules; 0.11 eV in the final-state part alone). In tests on a few insulators and semiconductors, a line moved by 0.03 eV on average and 0.16 at most with the holes twice as far apart, at the same coverage (21 holes, in PBEsol); by 0.03 eV on average and 0.10 at most with a thicker slab (9 holes, in PBEsol); by 0.01 eV on average and 0.08 at most with a finer k-mesh (15 holes, in PBEsol); by 0.03 eV on average and 0.13 at most with a cutoff of 600 eV and exact projectors (9 holes, in r²SCAN). Between our thin slabs of one compound, the distance of the substrate's own lines from each other varies by up to about 0.4 eV (0.7 in SrTiO₃). No shift of a surface species from a free molecule was checked against measurements, and such a one also has the error of the face's vacuum level. The lines are for this coverage, and include the field of the species in the other cells. In three PBEsol tests outside metals, a quarter of the coverage moved a line by 0.14 to 0.37 eV, or 14 to 27% of the species' change to the vacuum level. A line also depends on its structure: bonds 0.02 Å shorter moved one molecule's Hf 4f by 0.22 eV.", "substrate": {"about": "Its own lines are of a hole on one atom near the clean slab's middle, which is only 4 Å under its outermost atoms, moved by their initial-state shifts to the mean of that element's atoms there.", "binding_energy_eV": {"Si 2p3/2": {"r²SCAN": 104.67, "HSE06": 104.68, "PBEsol": 104.55}, "N 1s": {"r²SCAN": 400.42, "HSE06": 400.44, "PBEsol": 400.55}}, "standard_deviation_of_those_atoms'_levels_in_r²SCAN_eV": {"Si": 0.05, "N": 0.1}, "electronic_permittivity_in_the_slab's_middle_in_r²SCAN": 4.1, "change_of_the_vacuum_level_from_the_clean_face's_in_r²SCAN_eV": 0.05}, "lines": [{"line": "Ti 2p3/2", "atom": "Ti1", "which_is": "Ti in C4H14N3Ti, bonded to 3 N, and to N of the surface", "atoms_like_it_with_itself": 1, "bond_lengths_ang": {"N": [1.89, 1.91, 1.92], "surface N": [1.93]}, "height_over_the_clean_face's_outermost_heavy_atom_ang": 1.9, "doubt": "Its energy was slow to settle, probably as electrons drifted into a level that the hole pulls down. So every functional's value may include some or all of that transfer, and a measured line may be split, or lie higher. ", "binding_energy_eV": {"r²SCAN": 460.02, "HSE06": 460.02, "PBEsol": 459.72}, "shifts": [{"from": "free Ti(NMe2)4's Ti bonded to 4 N", "eV": {"r²SCAN": -0.55, "HSE06": -0.55, "PBEsol": -0.59}, "initial-state_part_in_r²SCAN_eV": 0.16, "final-state_part_in_r²SCAN_eV": -0.71}], "in_r²SCAN": {"bader_charge_without_and_with_the_hole_e": [2.07, 1.8], "species'_gain_of_bader_electrons_with_the_hole": 0.39, "correction_for_the_hole's_images_already_included_eV": 2.42}}, {"line": "N 1s", "atom": "N2", "which_is": "N in C4H14N3Ti, bonded to 2 H and Ti", "atoms_like_it_with_itself": 1, "bond_lengths_ang": {"H": [1.01, 1.02], "Ti": [1.91]}, "hydrogen_bonds": ["donated to N, 2.27 Å from the H"], "height_over_the_clean_face's_outermost_heavy_atom_ang": 2.1, "binding_energy_eV": {"r²SCAN": 401.62, "HSE06": 401.65, "PBEsol": 401.65}, "shifts": [{"from": "the substrate's own line", "eV": {"r²SCAN": 1.2, "HSE06": 1.21, "PBEsol": 1.09}, "initial-state_part_in_r²SCAN_eV": 0.75, "final-state_part_in_r²SCAN_eV": 0.45}, {"from": "free NH3's N bonded to 3 H", "eV": {"r²SCAN": -3.9, "HSE06": -3.87, "PBEsol": -3.87}, "initial-state_part_in_r²SCAN_eV": -0.97, "final-state_part_in_r²SCAN_eV": -2.93}], "in_r²SCAN": {"bader_charge_without_and_with_the_hole_e": [-1.38, -1.28], "species'_gain_of_bader_electrons_with_the_hole": 0.17, "correction_for_the_hole's_images_already_included_eV": 2.43}}, {"line": "C 1s", "atom": "C3", "which_is": "C in C4H14N3Ti, bonded to 3 H and N", "atoms_like_it_with_itself": 4, "bond_lengths_ang": {"H": [1.09, 1.1, 1.1], "N": [1.45]}, "height_over_the_clean_face's_outermost_heavy_atom_ang": 2.4, "binding_energy_eV": {"r²SCAN": 289.82, "HSE06": 289.84, "PBEsol": 289.77}, "shifts": [{"from": "free Ti(NMe2)4's C bonded to 3 H and N (the mean of 8 such atoms, at 290.83 eV in r²SCAN, which lie from 290.77 to 290.88)", "eV": {"r²SCAN": -1.0, "HSE06": -1.02, "PBEsol": -1.03}, "initial-state_part_in_r²SCAN_eV": -0.08, "final-state_part_in_r²SCAN_eV": -0.92}], "in_r²SCAN": {"bader_charge_without_and_with_the_hole_e": [0.37, -0.76], "species'_gain_of_bader_electrons_with_the_hole": 0.12, "range_of_the_like_atoms'_initial-state_shifts_from_this_one_eV": [-0.06, 0.12], "correction_for_the_hole's_images_already_included_eV": 2.46}}, {"line": "N 1s", "atom": "N4", "which_is": "N in C4H14N3Ti, bonded to 2 C and Ti", "atoms_like_it_with_itself": 2, "bond_lengths_ang": {"C": [1.45, 1.45], "Ti": [1.92]}, "hydrogen_bonds": ["accepted from N, 2.37 Å from the H"], "height_over_the_clean_face's_outermost_heavy_atom_ang": 2.5, "binding_energy_eV": {"r²SCAN": 402.03, "HSE06": 402.07, "PBEsol": 402.18}, "shifts": [{"from": "the substrate's own line", "eV": {"r²SCAN": 1.61, "HSE06": 1.63, "PBEsol": 1.63}, "initial-state_part_in_r²SCAN_eV": 1.41, "final-state_part_in_r²SCAN_eV": 0.2}, {"from": "free Ti(NMe2)4's N bonded to 2 C and Ti", "eV": {"r²SCAN": -0.8, "HSE06": -0.83, "PBEsol": -0.82}, "initial-state_part_in_r²SCAN_eV": -0.01, "final-state_part_in_r²SCAN_eV": -0.79}], "in_r²SCAN": {"bader_charge_without_and_with_the_hole_e": [-1.27, -1.2], "species'_gain_of_bader_electrons_with_the_hole": 0.18, "range_of_the_like_atoms'_initial-state_shifts_from_this_one_eV": [0.0, 0.08], "correction_for_the_hole's_images_already_included_eV": 2.47}}, {"line": "N 1s", "atom": "N5", "which_is": "surface N bonded to H and Si, and to Ti of the species", "atoms_like_it_with_itself": 1, "bond_lengths_ang": {"H": [1.02], "Si": [1.72], "species Ti": [1.93]}, "hydrogen_bonds": ["accepted from N, 2.35 Å from the H", "donated to N, 2.04 Å from the H"], "height_over_the_clean_face's_outermost_heavy_atom_ang": 0.0, "binding_energy_eV": {"r²SCAN": 400.45, "HSE06": 400.49, "PBEsol": 400.55}, "shifts": [{"from": "the substrate's own line", "eV": {"r²SCAN": 0.03, "HSE06": 0.05, "PBEsol": 0.0}, "initial-state_part_in_r²SCAN_eV": 0.11, "final-state_part_in_r²SCAN_eV": -0.08}], "in_r²SCAN": {"bader_charge_without_and_with_the_hole_e": [-1.78, -1.48], "correction_for_the_hole's_images_already_included_eV": 2.24}}], "agreement_of_the_functionals": {"shifts_whose_sign_they_agree_on": 6, "shifts_whose_sign_they_disagree_on": 0, "other_shifts_within_0.1_eV_of_zero_in_one_or_more": 1, "their_mean_span": "0.05 eV, or 4% of the shifts' mean size"}, "clean_face's_top_atoms'_binding_energies_in_r²SCAN_eV": ["N bonded to 2 H and Si, 0.0 Å deep: 402.16", "N bonded to H and 2 Si, 1.5 Å deep: 400.95", "N bonded to 3 Si, 1.2 Å deep: 400.59", "N bonded to 3 Si, 2.9 Å deep: 400.64"], "structure": {"about": "In Å, with z along the outward normal. The atoms with lines are numbered, and the rest of the species and the slab's nearest atoms follow.", "cell_ang": [[13.158, 0.0, 0.0], [-6.579, 11.395, 0.0], [0.0, 0.0, 24.0]], "atoms": ["Ti1 0.00 0.00 0.00", "N2 -1.66 0.90 0.26", "C3 2.78 0.51 0.52", "N4 1.45 1.07 0.66", "N5 0.20 -0.60 -1.83", "C 1.42 2.23 1.52", "H 2.07 3.03 1.14", "H 0.40 2.62 1.60", "H 1.77 1.98 2.53", "H 2.75 -0.39 -0.10", "H 3.19 0.23 1.50", "H 3.48 1.22 0.06", "C 0.74 -1.80 2.36", "N -0.03 -1.47 1.19", "C -1.07 -2.45 0.91", "H 1.48 -1.02 2.55", "H 0.10 -1.89 3.25", "H 1.27 -2.76 2.24", "H -1.62 -2.19 0.00", "H -0.64 -3.45 0.76", "H -1.79 -2.52 1.74", "H -2.31 0.71 1.01", "H -2.11 1.51 -0.42", "H 0.07 -1.61 -1.96", "Si -0.26 0.24 -3.26", "H -1.08 3.18 -1.02", "H 2.07 2.59 -1.05", "H -1.18 -4.71 -1.04", "N -1.64 3.19 -1.86", "H -2.32 1.11 -2.67", "H 4.27 0.09 -1.77", "H 2.35 -0.14 -2.67", "H -2.34 -3.76 -1.76", "H 3.49 3.18 -1.72", "H -3.07 -0.62 -1.69", "N 0.39 1.83 -3.12", "N 2.51 2.97 -1.88", "N 4.93 -0.67 -1.88", "H -2.31 3.95 -1.82", "N -1.96 0.46 -3.37", "H 1.17 -3.15 -2.71", "H 5.42 -0.86 -1.02", "N 0.39 -3.06 -3.36", "N 0.15 -0.59 -4.74", "N -1.67 -4.50 -1.89", "N 2.76 0.49 -3.36", "H -4.50 -1.14 -1.02"]}, "run_times": ["the ground state of a slab in VASP, in PBEsol and then r²SCAN and then HSE06, with its answer to a field (180 atoms): 2,776 s on 16 vCPUs (AMD EPYC).", "a core hole of a slab in VASP, in PBEsol and then r²SCAN and then HSE06, 5 runs (180 atoms): 829 to 1,925 s each on 16 vCPUs (AMD EPYC)."]}